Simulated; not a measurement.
{"formula": "BiCu2S3", "space_group": "Fdd2", "property": "relaxed structure and formation energy", "method": {"name": "r²SCAN", "program": "dft", "known_error": "On compounds other than oxides and halides in our tests, it missed measured formation enthalpies by 0.06 eV per atom and volumes by 1.6% on average. Its competing phases and elements may have used any of our builds. Put on one zero, their energies agreed within 0.13 meV per atom in nine of ten, but about one magnetic run in fifty ended in another state."}, "notes": ["A learned potential took the relaxation's first steps, and DFT finished it. No distortion of lower symmetry was looked for, except any that an order of spins or orbitals brings, so the crystal may be unstable against one.", "The values with spin–orbit coupling rest on a further run, with no atom moved. All the others leave it out. In our tests on four compounds of Pb, formation energies lay 0.12 eV per atom below measured enthalpies on average without the coupling, and 0.03 below with it.", "The hull is built from a list of measured and predicted phases of these elements, in the same method. Most of those were relaxed by a learned potential and then loosely by DFT, which in a few left the potential's cell as it was.", "In our tests the cohesive energies of 22 transition metals missed by 0.4 eV per atom on average, and a compound carries its elements' errors in proportion.", "Without spin–orbit coupling, which lowers free atoms of Tl, Pb, Bi and Po, the cohesive energy is too high.", "The states at the Fermi level are averaged over about 0.1 eV.", "A label such as Cu1 counts that element's sites, in the structure's order.", "The formation energy is relative to rhombohedral Bi, fcc Cu and orthorhombic S₈.", "Our list of phases has no other structure of this formula, so none was compared."], "values": {"formation_energy_eV_per_atom": -0.276, "energy_above_hull_meV_per_atom": 62, "cohesive_energy_eV_per_atom": 3.43, "band_gap_eV": 0.0, "states_at_fermi_level_per_eV_per_atom": 0.66, "unenhanced_sommerfeld_coefficient_mJ_per_K2_per_mol_of_atoms": 1.55, "density_g_per_cm3": 5.74, "volume_Å3_per_atom": 20.85, "magnetic_order": "none", "formation_energy_with_spin_orbit_eV_per_atom": -0.235, "band_gap_with_spin_orbit_eV": 0.0, "states_at_fermi_level_with_spin_orbit_per_eV_per_atom": 0.67, "dimensions_of_bonding": 3, "is_polar": true, "nearest_neighbours_Å": {"Cu–S": 2.28, "Bi–S": 2.6}, "neighbours": {"Bi": "4 S at 2.60 to 2.90 Å [BiS₄, with angles of 98 to 134°]", "Cu1 and Cu3": "4 S at 2.28 to 2.34 Å [CuS₄ tetrahedron, angles 96 to 124°]", "Cu2": "4 S at 2.28 Å [CuS₄ tetrahedron, angles 97 to 121°]", "S1": "3 Cu (2 at 2.28 and 1 at 2.29 Å) and 1 Bi at 2.68 Å", "S2": "2 Cu at 2.28 and 2.30 Å (119° apart) and 2 Bi at 2.60 and 2.90 Å", "S3": "3 Cu (1 at 2.30, 1 at 2.31 and 1 at 2.34 Å) and 1 Bi at 2.63 Å"}, "shortest_distances_of_other_pairs_Å": {"Bi–Cu": 3.45, "Cu–Cu": 3.64}, "lowest_mixture_of_other_formulas": [{"formula": "Bi2S3", "space_group": "Pnma", "share_of_atoms": 0.417, "formation_energy_eV_per_atom": -0.427, "structure_is_from": "the Materials Project"}, {"formula": "Cu3S2", "space_group": "P-42_1m", "share_of_atoms": 0.417, "formation_energy_eV_per_atom": -0.267, "structure_is_by_analogy": true}, {"formula": "CuS", "space_group": "R-3m", "share_of_atoms": 0.167, "formation_energy_eV_per_atom": -0.293, "structure_is_from": "our own calculations"}], "energy_above_that_mixture_meV_per_atom": 62}, "structure": {"cell": {"a": 7.439, "b": 25.914, "c": 10.384}, "sites": [["Bi", "16b", 0.0302, 0.1762, 0], ["Cu", "8a", 0, 0, 0.4637], ["Cu", "8a", 0, 0, 0.9767], ["Cu", "16b", 0.002, 0.3411, 0.9723], ["S", "16b", 0.0064, 0.2707, 0.1041], ["S", "16b", 0.0015, 0.4278, 0.6017], ["S", "16b", 0.0269, 0.0796, 0.5689]], "relaxed_in": "r²SCAN", "before_relaxation": {"source": "a calculated one from the Alexandria database", "space_group": "Fdd2", "cell": {"a": 7.571, "b": 25.468, "c": 10.729}, "sites": [["Bi", "16b", 0.0292, 0.1752, 0], ["Cu", "8a", 0, 0, 0.4688], ["Cu", "8a", 0, 0, 0.9802], ["Cu", "16b", 0.0043, 0.3398, 0.9772], ["S", "16b", 0.0057, 0.2698, 0.113], ["S", "16b", 0.0059, 0.4277, 0.6086], ["S", "16b", 0.0286, 0.0801, 0.576]]}}, "notes_on_the_results": {"notes": ["Through its 4 S, Bi shares corners with 2 Bi (Bi–S–Bi 98°) and 10 Cu. Through its 4 S, Cu1 shares corners with 4 Bi and 8 Cu (Cu–S–Cu 109 to 125°). Through its 4 S, Cu2 shares corners with 6 Bi and 6 Cu (Cu–S–Cu 109 to 122°). Through its 4 S, Cu3 shares corners with 5 Bi and 7 Cu (Cu–S–Cu 105 to 125°).", "The CuS in the mixture lies 8 meV per atom below a measured form, which is in space group P6_3/mmc (COD 9009723).", "The relaxed crystal is itself among the listed phases, one from Alexandria.", "No lower state came from starting with parallel or opposed spins."]}, "run_times": {"relaxation_and_ground_state": ["The learned potential PET-MAD, first guess at the structure, which DFT may not use (24 atoms): 14 s on 4 vCPUs (Intel Xeon).", "r²SCAN single point, 2 runs (24 atoms): 35 s (72 k-points, light settings) and 67 s (25 k-points, spin-polarised) on 4 vCPUs (AMD EPYC).", "r²SCAN single point, 12 runs: from 13 s (24 atoms, 72 k-points, spin-polarised, light settings) to 54 s (48 atoms, 36 k-points, spin-polarised, light settings) on 16 vCPUs (AMD EPYC), summing to 5.7 min.", "r²SCAN relaxation (24 atoms, 96 k-points, 7 steps): 52 s on 16 vCPUs (AMD EPYC).", "r²SCAN single point with band energies (24 atoms, 96 k-points, bands at 96 k-points): 53 s on 16 vCPUs (AMD EPYC).", "r²SCAN single point with density of states (24 atoms, 48 k-points, 384-point k-mesh for the density of states): 33 s on 16 vCPUs (AMD EPYC).", "r²SCAN+SOC single point with density of states (24 atoms, 48 k-points, 384-point k-mesh for the density of states): 2.1 min on 16 vCPUs (AMD EPYC).", "Together these used 2.8 vCPU-hours."]}}